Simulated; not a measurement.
{"fragment": "SiH2I", "formula": "SiH2I", "covered_by": "Cl*, 10 in the cell, or 8.0 a nm²", "face": "tetragonal WSi₂(112)", "about": "Part of a network of reactions for the thermal atomic layer deposition of WSi2 on itself. The slab was cut from the crystal at rev-vdW-DF2's lattice (a = 3.226, c = 7.858 Å), and is 8.4 Å thick, with its lowest 57% of atoms held and Si outermost. In rev-vdW-DF2 it had the lowest surface energy of 19 endings of 9 low-index faces that aren't polar, each in its smallest cell, at chemical potentials midway between those of the film's equilibria with its two neighbouring solids. In rev-vdW-DF2's tests of this slab with Cl, CO and an adatom, a finer k-mesh than the energies' moved an energy of adsorption by up to 0.005 eV (0.3%), a wider cell (where the site was the same) by 0.04 eV (2.4%), and more held layers by 0.09 eV (5.5%), where the percentages are of those energies' mean size. Its outer atoms shift off their symmetric places, in patterns that lie within 0.02 eV a cell of one another. The film is taken to be this form of the crystal, though it may grow in another, or be amorphous.", "method": "Plane-wave PAW DFT in our DFT code. rev-vdW-DF2 made the structures and vibrations, from starts that learned potentials proposed, and r²SCAN+rVV10, optB88-vdW and RPBE are single points on those structures. optB88-vdW is close kin to rev-vdW-DF2, so their agreement shows little. RPBE has no dispersion, so it binds large fragments too weakly, to the slab and to each other. A star marks what is adsorbed. Energies are electronic, with no zero-point energy unless they say so. PET-MAD ran with D3 dispersion. The slab is W24Si60, with its lowest 48 atoms held, in a cell of 1.24 nm² by 25 Å, with a dipole correction. Its k-mesh is 2×2 shifted for structures and 3×3 for energies, which are extrapolated from a Gaussian smearing of 0.2 eV. Each energy had a search for lower electronic states. rev-vdW-DF2's also tested for a magnet, and the other methods have spin only where it found one. In a bond or a structure the slab's atoms are marked (s) and the layer's (l), and z is from the slab's highest atom under the layer alone. Atoms count as bonded within 1.22 times the sum of their covalent radii plus 0.1 Å, and hollows of different stacking aren't told apart. Wavenumbers are with the slab held still, so by the reduced mass the stretch of a bond to one of its atoms is too low, by up to about half where that atom is much the lighter. The layer is held still too, so the stretch of a heavy atom's bond to one of its light atoms can be several times too low. The layer's copies are spectators, and whatever the equation names is added to them. Every structure has that same count, which stay whole on the slab but are arranged anew, and its energy is taken against the layer alone, as its own search arranged it, which needn't be the lowest way. What is added can squeeze the spectators into the rest of a small cell, which can cost more than on a wide face at this coverage. Only a metal atom that is added, bare or in a complex, may bond to spectators, and not if one of its ligands is their like. Any other bond to one counts as another species, and so as another step. Whether such a layer would form, or last at a process's temperature, isn't tested here.", "the_layer_alone_in_rev-vdW-DF2": {"copies_by_their_bonds": {"Cl to 1 Si": 9, "Cl to 1 Si and 1 W": 1}, "it_rebuilds_the_face": "It moves atoms of the slab by up to about 1.8 Å."}, "known_errors": ["Against 9 binding energies of H, O and small molecules on Ru, Rh and Ir, derived from measurements, the mean absolute error was 0.33 eV (29% of the mean size) in rev-vdW-DF2, 0.49 (43%) in r²SCAN+rVV10, 0.33 (29%) in optB88-vdW and 0.29 (25%) in RPBE. In rev-vdW-DF2, all of them were too strong. RPBE's error is mostly that of NH₃ and two alkanes, which it binds too weakly or not at all. In rev-vdW-DF2, 7 differences between them of over 0.2 eV (0.61 on average) were 25% off, and 100% had the right sign. So rev-vdW-DF2 missed our pass mark (0.2 eV and 25%, with differences under 50% off and 85% right in sign). Trends between faces are barely tested. No measured case had a halogen, a precursor or a large ligand, or was on Mo or a compound.", "That check is of clean faces. Among spectators only two values were checked, water's binding among O on Ru and CO's barrier to burning among O on Rh (with 0.44 of a layer, against the measured 0.5), and the mean absolute error was 0.18 eV (20% of the mean size) in rev-vdW-DF2, 0.33 (37%) in r²SCAN+rVV10, 0.18 (21%) in optB88-vdW and 0.27 (30%) in RPBE. These are too few for a pass.", "A lower arrangement may exist. A fragment that is no step's reactant has seldom had such a start.", "Of 161 random states and tops on covered faces, a search twice as long from another seed found one lower by over 0.1 eV for 29 (18%), by 1.12 eV at most, and only a higher one for 25. It found one for 1 of the 2 that had none.", "In 14 random cases with no spin in the narrower cells, VASP's r²SCAN+rVV10 gave the saddles' heights over their two ends within 0.008 eV of this program's on average (1.0% of their mean size), and 0.04 eV at worst."], "search": "The learned potential PET-MAD relaxed 124 starts, and then 64 changes to the lowest. Some were set aside, as it bonded to a spectator (25 starts); a spectator rose out of contact with the slab (10 starts); it broke up (3 starts); one of the slab's atoms left its site (3 starts). Another learned potential relaxed the lowest again. DFT relaxed 2 of the proposed structures.", "reaction": "SiH4(g) + HI(g) → SiH2I* + 1.5 H2(g)", "its_energy_eV": {"covered": {"rev-vdW-DF2": -0.94, "r²SCAN+rVV10": -1.06, "optB88-vdW": -0.92, "RPBE": 0.36, "range": "1.42 eV, 173% of their mean size (0.14 eV without RPBE)", "signs": "differ, but only by RPBE's"}, "clean": {"rev-vdW-DF2": -1.74, "r²SCAN+rVV10": -1.85, "optB88-vdW": -1.8, "RPBE": -1.16}}, "rise_from_the_clean_face_eV": {"rev-vdW-DF2": 0.8, "r²SCAN+rVV10": 0.79, "optB88-vdW": 0.88, "RPBE": 1.52, "range": "0.73 eV, 73% of their mean size (0.09 eV without RPBE)", "signs": "agree"}, "in_rev-vdW-DF2": {"bonded": "Si to 1 Si", "bonded_on_the_clean_face": "Si to 1 Si", "bonds_to_the_slab_Å": {"Si1–Si(s)": [2.38]}, "own_bonds_Å": {"Si1–H2": 1.49, "Si1–H3": 1.49, "Si1–I4": 2.46}, "bader_charge_e": 0.13, "bader_charges_e": {"Si1": 1.83, "H2": -0.62, "H3": -0.61, "I4": -0.47}, "work_function_eV": {"the_layer_alone": 5.82, "with_it": 5.61}, "wavenumbers_cm-1": "20 48 62 110 248 364 416 629 711 877 2141 2164", "to_the_nearest_spectators_Å": ["H2–Cl(l) 2.92", "H2–Cl(l) 3.42", "Si1–Cl(l) 3.42"], "structure_Å": "Si1 0.00 0.00 1.37; H2 -0.62 1.36 1.44; H3 -0.96 -1.01 1.91; I4 1.99 0.00 2.82; Si(s) 0.41 -0.32 -0.96; Cl(l) 0.17 4.17 1.39; Cl(l) -3.31 3.44 1.12; Cl(l) 1.23 -3.19 1.26"}, "doubts": ["Some of these results are doubtful; see the notes after them."], "notes_on_the_results": {"doubts": ["SiH2I*, with the layer, moves an atom of the slab by about 1.74 Å, so it doesn't simply lie on the face as that was cut.", "In rev-vdW-DF2 1 of 5 starts of SiH2I* on the clean face didn't stay as they were. The lowest of those became SiH2* + I*, 0.48 eV below the given state, which may be short-lived."]}, "run_times": ["a search for a fragment's layers with the learned potential PET-MAD (102 atoms): 2,910 s on 16 vCPUs (AMD EPYC).", "anneals by molecular dynamics, and relaxations with a learned potential, and not DFT (94 atoms): 142 s on one shared H100.", "relaxations with a learned potential, and not DFT, 2 runs (94 to 98 atoms): 1 to 2 s each on one shared H100.", "rev-vdW-DF2 relaxation of a slab in our DFT code, 7 runs (94 to 98 atoms): 66 to 220 s each on 16 vCPUs (AMD EPYC, Intel Xeon).", "rev-vdW-DF2 single point on a slab in our DFT code, with a search for lower electronic states, 3 runs (94 to 98 atoms): 21 to 372 s each on 16 vCPUs (AMD EPYC, Intel Xeon).", "a search for a fragment's poses with the learned potential PET-MAD (88 atoms): 162 s on 16 vCPUs (Intel Xeon).", "a search for a fragment's poses among spectators with the learned potential PET-MAD (98 atoms): 615 s on 16 vCPUs (AMD EPYC).", "r²SCAN+rVV10 single point on a slab in our DFT code, with a search for lower electronic states, 2 runs (94 to 98 atoms): 109 to 152 s each on 16 vCPUs (AMD EPYC).", "optB88-vdW single point on a slab in our DFT code, with a search for lower electronic states, 2 runs (94 to 98 atoms): 48 to 53 s each on 16 vCPUs (AMD EPYC).", "RPBE single point on a slab in our DFT code, with a search for lower electronic states, 2 runs (94 to 98 atoms): 53 to 55 s each on 16 vCPUs (AMD EPYC, Intel Xeon).", "rev-vdW-DF2 force constants of an adsorbate by finite differences in our DFT code (98 atoms): 687 s on 16 vCPUs (Intel Xeon)."]}